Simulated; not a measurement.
{"material": "amorphous Hf₄₂Nb₃₅La₁₈Si₅ oxide", "nominal_atomic_percent": {"Hf": 13.61, "La": 5.83, "Nb": 11.35, "O": 67.59, "Si": 1.62}, "how_its_cells_were_made": "The learned potential PET-MAD-S 1.6 cooled 6 melts of about 101 atoms (starting temperature 4300 to 4500 K) at 94 to 99 K/ps, with its pressure corrected to DFT's, to 45% of their starting temperature, and then to 300 K in a few ps. VASP, in r²SCAN+rVV10 without spin, then relaxed each glass's atoms and volume at 0 K. Springs kept the hot anions from pairing. So fast a quench leaves more disorder than a real glass has, and the composition may really crystallise or unmix.", "cell": "Number 4 of 6. One cell's values scatter about the glass's.", "atoms_in_the_cell": {"Hf": 14, "La": 6, "Nb": 12, "O": 69, "Si": 1}, "structure": {"method": "A learned potential's quench, last relaxed in r²SCAN+rVV10 by our DFT code.", "cubic_cell_side_angstrom": 11.181, "positions_angstrom": {"Hf": [[2.58, 8.28, 8.9], [9.51, 2.6, 1.28], [7.94, 5.33, 1.57], [1.43, 3.69, 1.93], [5.68, 4.81, 7.44], [0.89, 4.88, 9.19], [10.74, 5.76, 3.35], [8.39, 3.17, 9.53], [3.06, 3.01, 7.0], [6.1, 1.91, 0.57], [2.92, 8.85, 3.51], [4.85, 0.81, 4.05], [3.57, 6.71, 5.73], [8.25, 0.59, 3.21]], "La": [[5.71, 0.72, 8.4], [6.53, 7.63, 9.72], [7.16, 6.47, 4.75], [0.23, 0.44, 10.18], [0.22, 7.96, 6.15], [3.91, 9.82, 0.43]], "Nb": [[6.62, 9.0, 2.33], [0.08, 0.51, 6.16], [9.3, 5.89, 7.93], [0.09, 3.71, 5.66], [10.4, 9.23, 2.75], [3.8, 4.66, 10.36], [8.18, 2.75, 5.89], [1.86, 6.71, 0.51], [10.67, 8.2, 10.08], [1.29, 0.5, 2.44], [4.79, 3.96, 3.44], [5.68, 9.23, 6.29]], "O": [[2.38, 6.29, 9.57], [4.77, 8.81, 2.55], [0.12, 6.36, 10.68], [6.32, 10.92, 3.08], [7.86, 3.6, 0.35], [7.32, 1.4, 4.9], [6.38, 4.54, 2.58], [3.67, 6.04, 0.5], [5.31, 2.12, 2.55], [10.45, 0.16, 2.58], [0.36, 2.06, 1.2], [5.32, 11.05, 5.84], [5.1, 5.49, 9.27], [2.35, 7.39, 7.13], [4.3, 2.67, 4.91], [5.07, 2.97, 7.72], [0.33, 8.68, 8.5], [5.03, 0.51, 10.91], [11.15, 6.22, 7.9], [0.32, 3.8, 3.69], [6.56, 9.55, 7.92], [10.01, 4.55, 1.53], [10.09, 4.31, 9.15], [3.32, 4.22, 2.44], [1.15, 4.02, 7.22], [4.18, 8.56, 5.13], [3.29, 10.96, 3.33], [5.55, 6.95, 6.77], [10.03, 9.87, 10.51], [8.0, 2.17, 7.61], [1.52, 8.45, 10.7], [10.32, 10.33, 5.38], [2.08, 7.31, 4.49], [9.55, 4.2, 6.44], [8.91, 6.89, 6.45], [1.68, 10.5, 6.39], [2.47, 8.08, 1.73], [8.53, 9.7, 2.8], [1.76, 4.37, 11.18], [2.18, 10.47, 9.09], [3.36, 1.06, 7.57], [7.18, 7.24, 2.52], [7.6, 4.94, 8.44], [4.78, 3.41, 0.06], [6.48, 9.2, 0.53], [6.86, 8.82, 4.93], [1.13, 5.82, 2.07], [1.06, 9.84, 3.35], [7.88, 1.11, 1.32], [3.9, 9.61, 7.57], [9.09, 7.37, 9.21], [7.53, 6.39, 0.05], [4.76, 5.62, 4.38], [10.42, 7.76, 3.92], [4.28, 8.36, 9.93], [6.82, 1.99, 9.86], [10.88, 0.68, 7.9], [2.16, 2.02, 2.94], [9.67, 1.97, 10.44], [0.16, 5.61, 5.28], [1.41, 2.09, 5.76], [10.62, 8.29, 1.25], [10.07, 2.02, 5.52], [8.98, 2.46, 3.18], [2.71, 3.63, 9.02], [6.91, 4.19, 5.81], [8.82, 5.52, 3.5], [1.85, 11.1, 0.82], [3.74, 4.88, 6.67]], "Si": [[2.76, 10.76, 7.59]]}}, "density": {"method": "The volume that VASP's r²SCAN+rVV10 gave after the learned potential's quench.", "known_error": "It was 4% from the measured density (root mean square) in 45 oxide glasses and dense films.", "g_per_cm3": 6.63}, "thermal_conductivity": {"method": "Calculated by the harmonic theory of Allen and Feldman, in r²SCAN+rVV10 without spin, by our plane-wave PAW DFT code. That relaxed the cell's atoms again at its volume, to 0.003 eV/Å, and found its force constants by perturbation theory, at 500 eV and Γ. They were interpolated to 4×4×4 wavevectors, with the long-ranged forces of the Born charges. A mode's diffusivity sums its couplings to the others by the heat flux, and we gave that sum's delta function a Gaussian's standard deviation of 1 meV, which is four spacings of the lower half of the modes. The modes have Bose–Einstein statistics, and the structure is frozen at every temperature. Anharmonicity, the long free paths of sound waves, any electrons' heat and a film's interfaces are left out.", "known_error": "It usually reads low, and it failed its check on films. For about 55 bulk oxide glasses at room temperature, it gave a median 0.8 of the measured value, and 0.65 to 1.1 for eight in ten. About a quarter of those were measured as diffusivities, which we multiplied by our own heat capacities. For 19 oxide and nitride films the median was 0.8 too, but that range was 0.5 to 1.6, and it predicted the changes between one laboratory's films no better than assuming none. In–Zn and In–Ga–Zn oxides read 0.45 to 0.75, and no oxide of Hf or Zr could be checked. Other temperatures are nearly unchecked, and the cold values can be much lower still, as Si₃N₄'s was at 100 K.", "at_300_k_w_per_m_k": 0.724, "along_x_y_and_z_at_300_k_w_per_m_k": [0.7, 0.713, 0.76], "by_temperature_w_per_m_k": {"100 K": 0.377, "150 K": 0.506, "200 K": 0.602, "250 K": 0.673, "300 K": 0.724, "400 K": 0.791, "500 K": 0.829, "600 K": 0.852}}, "dielectric_response": {"method": "Perturbation theory in r²SCAN+rVV10 by our DFT code, on a shifted 2×2×2 mesh, with the ions' part from the harmonic modes at Γ. One soft mode can dominate that part in a cell.", "known_error": "These weren't themselves checked against measurements. In 356 oxide cells both constants were a median 2% above those of a method in VASP, whose static constant erred by about 25% against measured oxides. That one was 1.6 to 1.8 times too high for five of nine films with much La or Zr, and only 0.4 to 0.6 of the four highest measured constants, those of Nb₂O₅, SrTa₂O₆, LaLuO₃ and a bismuth borate.", "electronic_dielectric_constant": 4.3, "static_dielectric_constant": 20.4, "mean_born_charges_e": {"Hf": 5.14, "La": 4.44, "Nb": 5.49, "O": -2.43, "Si": 3.36}}, "run_times": ["r²SCAN+rVV10 relaxation, perturbation theory with a field and Allen–Feldman sums in our DFT code (102 atoms): 810 s on 16 vCPUs (AMD EPYC)."]}